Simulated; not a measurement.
{"formula": "K2As3", "space_group": "Fmmm", "property": "Bader charges", "method": {"name": "r²SCAN+rVV10, with Bader's analysis of the density", "program": "our DFT code", "known_error": "In our tests on over 100 crystals, our DFT code's and VASP's mean charges of an element differed by 0.01 e in the median, and by about 0.3 e at most, in perchlorates, where our DFT code's match a calculation with all the electrons."}, "notes": ["A Bader charge is not an oxidation state: in a salt it's usually smaller, and in an alloy it also counts how the atoms share the space.", "Our own script averages the atoms' charges, and gives any maximum of the density on a bond between two like atoms of a non-metal or metalloid to those atoms."], "caution": "The crystal's structure or ground state is in some doubt; see the notes after the results.", "structure": {"cell": {"a": 8.597, "b": 9.781, "c": 14.655}, "sites": [["K", "8f", 0.25, 0.25, 0.25], ["K", "8h", 0, 0.2457, 0], ["As", "8i", 0, 0, 0.3366], ["As", "16n", 0.2411, 0, 0.4185]], "relaxed_in": "r²SCAN+rVV10", "starting_structure": "a calculated one, made by putting other elements into a structure from the Materials Project or the Crystallography Open Database and relaxing it with the learned potential PET-OMat"}, "values": {"mean_charges_e": {"K": 0.78, "As": -0.52}, "mean_basin_volumes_Å3": {"K": 22.5, "As": 36.3}}, "ground_state": {"method": "r²SCAN+rVV10", "program": "our DFT code", "energy_above_hull_meV_per_atom": 0, "magnetic_order": "none"}, "notes_on_the_results": {"notes": ["The remaining notes are on the crystal's structure and ground state.", "At its size, the gap in r²SCAN+rVV10 is typically 20 to 40% too narrow, by our tests, and can be under half the real one."]}, "run_times": {"this_property": ["Our DFT code, r²SCAN+rVV10 single point with Bader charges (10 atoms, 147 k-points): 21 s on 4 vCPUs (AMD EPYC)."]}}